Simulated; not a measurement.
{"formula": "MgAl2(PO4)3", "space_group": "Cc", "property": "electric field gradients and quadrupole couplings", "method": {"name": "r²SCAN", "program": "dft", "known_error": "In our tests on 74 crystals, none a known magnet or with a U, 83 quadrupole couplings lay typically 10% from the measured ones, but small ones can be far off, and in four salts with nearly degenerate d orbitals Fe's Mössbauer splittings were mostly 1.6 to 3 times too large."}, "notes": ["The gradients are for atoms at rest. Vzz is the tensor's principal value of largest size. A coupling is the size of eQVzz/h, for the isotope's tabulated quadrupole moment Q (Stone, IAEA, INDC(NDS)-0833, 2021). A site's number counts its element's sites in the structure's order.", "The gradients are those of the magnetic state, whose order, uneven filling of the orbitals or slight distortion can give a site a gradient or an asymmetry that the structure's symmetry forbids. Where it makes a site's atoms differ, the largest is given. An NQR line leaves out the hyperfine field of that order, which would split it.", "The remaining notes are on the crystal's structure and ground state.", "r²SCAN can give a metal moments that are too large, or that the real one lacks, and can choose the wrong order."], "caution": "The crystal's structure or ground state is in some doubt; see the notes after the results.", "values": {"sites": {"Mg": {"Vzz_1e21_V_per_m2": 1.46, "asymmetry": 0.74, "isotope": "25Mg", "quadrupole_coupling_size_MHz": 7.01, "highest_NQR_line_MHz": 1.93}, "Al1": {"Vzz_1e21_V_per_m2": -0.96, "asymmetry": 0.12, "Vzz_axis": "along c", "isotope": "27Al", "quadrupole_coupling_size_MHz": 3.4, "highest_NQR_line_MHz": 1.02}, "Al2": {"Vzz_1e21_V_per_m2": 0.68, "asymmetry": 0.73, "Vzz_axis": "at 33° to its shortest bond (to O)", "isotope": "27Al", "quadrupole_coupling_size_MHz": 2.43, "highest_NQR_line_MHz": 0.672}, "P1": {"Vzz_1e21_V_per_m2": -2.06, "asymmetry": 0.12}, "P2": {"Vzz_1e21_V_per_m2": 0.78, "asymmetry": 0.57}, "P3": {"Vzz_1e21_V_per_m2": -2.08, "asymmetry": 0.13}, "O1": {"Vzz_1e21_V_per_m2": 7.68, "asymmetry": 0.56, "isotope": "17O", "quadrupole_coupling_size_MHz": 4.76, "highest_NQR_line_MHz": 1.35}, "O2": {"Vzz_1e21_V_per_m2": 10.4, "asymmetry": 0.16, "isotope": "17O", "quadrupole_coupling_size_MHz": 6.43, "highest_NQR_line_MHz": 1.92}, "O3": {"Vzz_1e21_V_per_m2": 10.5, "asymmetry": 0.12, "isotope": "17O", "quadrupole_coupling_size_MHz": 6.51, "highest_NQR_line_MHz": 1.95}, "O4": {"Vzz_1e21_V_per_m2": -9.42, "asymmetry": 0.26, "isotope": "17O", "quadrupole_coupling_size_MHz": 5.83, "highest_NQR_line_MHz": 1.73}, "O5": {"Vzz_1e21_V_per_m2": -9.21, "asymmetry": 0.22, "isotope": "17O", "quadrupole_coupling_size_MHz": 5.7, "highest_NQR_line_MHz": 1.69}, "O6": {"Vzz_1e21_V_per_m2": 10.7, "asymmetry": 0.06, "isotope": "17O", "quadrupole_coupling_size_MHz": 6.61, "highest_NQR_line_MHz": 1.98}, "O7": {"Vzz_1e21_V_per_m2": 10.8, "asymmetry": 0.02, "isotope": "17O", "quadrupole_coupling_size_MHz": 6.67, "highest_NQR_line_MHz": 2.0}, "O8": {"Vzz_1e21_V_per_m2": 10.4, "asymmetry": 0.27, "isotope": "17O", "quadrupole_coupling_size_MHz": 6.42, "highest_NQR_line_MHz": 1.9}, "O9": {"Vzz_1e21_V_per_m2": 9.73, "asymmetry": 0.26, "isotope": "17O", "quadrupole_coupling_size_MHz": 6.02, "highest_NQR_line_MHz": 1.78}, "O10": {"Vzz_1e21_V_per_m2": 10.5, "asymmetry": 0.19, "isotope": "17O", "quadrupole_coupling_size_MHz": 6.52, "highest_NQR_line_MHz": 1.94}, "O11": {"Vzz_1e21_V_per_m2": 8.24, "asymmetry": 0.31, "isotope": "17O", "quadrupole_coupling_size_MHz": 5.1, "highest_NQR_line_MHz": 1.5}, "O12": {"Vzz_1e21_V_per_m2": 9.97, "asymmetry": 0.3, "isotope": "17O", "quadrupole_coupling_size_MHz": 6.17, "highest_NQR_line_MHz": 1.82}}}, "structure": {"cell": {"a": 13.204, "b": 12.825, "c": 8.926, "beta": 88.79}, "sites": [["Mg", "4a", -0.0023, 0.1245, -0.0077], ["Al", "4a", 0.1221, 0.4878, 0.2474], ["Al", "4a", 0.2618, 0.1258, 0.502], ["P", "4a", 0.0009, 0.3788, 0.988], ["P", "4a", 0.1444, 0.0172, 0.2467], ["P", "4a", 0.2467, 0.376, 0.5066], ["O", "4a", 0.0151, 0.267, 0.939], ["O", "4a", 0.0299, 0.4536, 0.8606], ["O", "4a", 0.0643, 0.4021, 0.1255], ["O", "4a", 0.0696, 0.0352, 0.8538], ["O", "4a", 0.0821, 0.0976, 0.1634], ["O", "4a", 0.1871, 0.4189, 0.6421], ["O", "4a", 0.2036, 0.4194, 0.3615], ["O", "4a", 0.1917, 0.0629, 0.6409], ["O", "4a", 0.2294, 0.0709, 0.3309], ["O", "4a", 0.233, 0.2572, 0.5055], ["O", "4a", 0.3574, 0.4033, 0.5174], ["O", "4a", 0.3891, 0.1028, 0.531]], "relaxed_in": "r²SCAN", "starting_structure": "a calculated one from the Materials Project"}, "ground_state": {"method": "r²SCAN", "program": "dft", "energy_above_hull_meV_per_atom": 122, "magnetic_order": "ferromagnetic", "kind_of_order_is_decided_in_this_method": false}, "notes_on_the_results": {"notes": ["By Löwdin's projections, Al1's p orbital along the axis of Vzz holds 0.36 electrons, and the two across it 0.35 each on average; Al2's p orbital along the axis of Vzz holds 0.34 electrons, and the two across it 0.35 each on average. These counts move charge from anions to cations, so they compare only between sites with like neighbours, and to about 0.03 electron. In our tests an imbalance of under 0.2 electron followed the gradient poorly.", "At Mg, P1, P2, P3, O1, O2, O3, O4, O5, O6, O7, O8, O9, O10, O11 and O12, a coarser mesh of k-points may change the gradient by up to a quarter, or by 0.04 × 10²¹ V/m² where it is small.", "The remaining notes are on the crystal's structure and ground state.", "The crystal's relaxation moved far from the starting structure.", "The magnetic order is undecided, since the lowest states are too close to rank with confidence.", "The ground state's Fermi level lies about 0.3 eV below a gap of about 5.9 eV, with 2 holes between them for every 36 atoms. The crystal's carriers and moments are those of holes in its anions' p bands. A functional without exact exchange spreads such holes too far, and so can a hybrid on the same symmetric structure. A real crystal would probably trap them, on single anions or in bonds between two, and not be a magnetic metal."]}, "run_times": {"this_property": ["r²SCAN single point with electric field gradients, 2 runs (36 atoms, spin-polarised): 2.1 min (80 k-points) and 2.7 min (128 k-points) on 16 vCPUs (AMD EPYC).", "r²SCAN single point (36 atoms, 128 k-points, spin-polarised): 3.4 min on 16 vCPUs (AMD EPYC).", "Together these used 2.2 vCPU-hours."]}}